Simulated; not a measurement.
{"formula": "KF", "space_group": "Fm-3m", "property": "the gap and the moments in HISS, a hybrid with two range separations", "method": {"name": "a middle-range hybrid, starting from the crystal as relaxed in r²SCAN", "program": "dft", "run_in": "HISS", "in_general": "HISS has exact exchange only at middle range (Lucero et al., 2012). Spin–orbit coupling and zero-point motion are left out. Allowing for those, in our tests it usually beat HSE06 in main-group semiconductors above 1.5 eV (tetrahedral ones mostly within 0.3), copper and silver halides, and wide-gap ionic crystals, though there it stays too narrow. Narrower gaps were too wide, and transition-metal oxides' by up to 3 eV. The DFT code gives the levels and the moments, and our own scripts find the band edges among them.", "caveats": ["The authors of HISS fitted its three parameters partly to the band gaps of a small set of solids, and this crystal may have been among them."]}, "notes": ["The DFT code calculated the crystal as relaxed in r²SCAN, with no atom moved, in HISS, which has exact exchange only at middle range, on PBE: at most 36%, where two electrons are 0.8 Å apart, and none where they meet or are far apart."], "structure": {"cell": {"a": 5.318}, "sites": [["K", "4a", 0, 0, 0], ["F", "4b", 0.5, 0.5, 0.5]], "relaxed_in": "r²SCAN", "starting_structure": "a measured one from the Crystallography Open Database"}, "values": {"band_gap_by_HISS_in_eV": 9.41, "excess_of_the_least_direct_gap_over_the_band_gap_by_HISS_in_eV": 0}, "notes_on_the_results": {"notes": ["Band gap (HISS): 9.41 eV, direct, at Γ. r²SCAN's own gap is 6.91 eV, and direct."]}, "run_times": {"this_calculation": ["HISS single point with band energies (2 atoms, 5×5×5 k-mesh, bands at 4 k-points): 3 s on 16 vCPUs (AMD EPYC)."]}}